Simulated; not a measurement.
{"material": "Ni(111) on MgAl₂O₄(001) (spinel structure)", "family": "metal films on oxides and halides", "design": {"metal": "Ni(111)", "substrate": "MgAl2O4(001)"}, "interface": "Ni(111) on MgAl₂O₄(001) (spinel structure)", "metal_structure": "fcc", "model": "A clean film on a clean face, at 0 K. It is strained to a common cell with at least six of its atoms to a layer, and never to a smaller one or a multiple of that, even where the two lattices match, so it usually meets the face at many different sites. The work of adhesion is the work to part them, or twice the metal's surface energy if that is less. The contact angle follows from it by the Young–Dupré equation.", "method": "r²SCAN+rVV10 with PAW at 450 eV, in the DFT code. The learned potential PET-MAD searched for the face's reconstruction and the film's placing, and DFT relaxed the lowest that it found, with the ceramic's lower half held and the film's outer layers rigid. There is no dipole correction. Each material's crystal and surface energy, and an insulator's band edges, were calculated once beforehand, and aren't among this design's timed runs.", "check_against_measurements": {"summary": "The work of adhesion was compared with published wetting, mostly read at second hand (Harding 1970, Ogino 1973, Li 1992, Gladkikh 2015, and others). Nearly all is of liquid drops, whose works were divided by 0.78, the median ratio of the liquids' measured tensions to the calculated surface energies. On 46 pairs, changes were 0.73 J/m² off, against 0.84 for predicting none, but changes of substrate alone were no better than predicting none, and Fe, Co and Ni on silica came out about 1 J/m² too low. So the least change is supported only for a change of metal. A single contact angle, fitted to all pairs, does better, at 0.60. Pairs that reacted in the laboratory were left out, though some are allowed here, such as Ti on MgO. The angle was not scored, and the height and the barrier are unchecked. Three pairs that were found later, on Y₂O₃ and BaTiO₃, were missed by 0.4 to 0.6 J/m², and leave those figures nearly as they are. Only 16 of the listed crystals were compared, so the rest are unchecked, as are films of Sb, Bi and compounds.", "properties": {"work of adhesion": {"bar": "missed, with an error in a change of 0.73 J/m² where at most 0.45 was allowed, and 73% of signs right where 80% were needed", "least_change_taken_as_resolved": "0.8 J/m²"}}, "failed": {"a work of adhesion's change between two substrates": "an error in a change of 0.68 J/m², against a bar of 0.45 and 0.60 for predicting no change"}}, "known_limit": "The work to part is the strained film's, while the metal's surface energy is the unstrained one. The contact angle, the cap on the work of adhesion and any interface energy therefore mix the two, and may be biased where the strain changes the film's area by over 5%, as it does in this cell. The size of that bias wasn't calculated.", "warnings": ["This face is polar, so half of its outermost plane was moved to the slab's other side. A real one may be compensated otherwise.", "The pair was screened for reactions by a potential with no spin, which can miss this metal's."], "work_of_adhesion_J_per_m2": 1.03, "work_to_part_J_per_m2": 1.03, "work_to_part_before_sides_relax_J_per_m2": 1.5, "work_to_part_by_PET_MAD_J_per_m2": 0.75, "given_back_as_sides_relax_J_per_m2": {"film": 0.29, "ceramic": 0.18}, "contact_angle_degrees": 126, "metal_surface_energy_J_per_m2": 2.47, "ceramic_surface_energy_mean_of_both_faces_J_per_m2": 1.57, "first_layer_above_highest_ceramic_atom_angstrom": 2.28, "first_layer_to_nearest_ceramic_atom": {"Ni–Mg": {"least_angstrom": 2.74, "mean_angstrom": 3.36, "film_atoms": 28, "film_atoms_near_the_least": 11, "near_means_within_angstrom": 0.35}, "Ni–O": {"least_angstrom": 1.94, "mean_angstrom": 2.69, "film_atoms": 28, "film_atoms_near_the_least": 8, "near_means_within_angstrom": 0.35}, "Ni–Al": {"least_angstrom": 2.66, "mean_angstrom": 3.1, "film_atoms": 28, "film_atoms_near_the_least": 16, "near_means_within_angstrom": 0.35}}, "in_the_top_angstrom_of_a_cell_of_the_bare_face": "8 O, 3 Mg and 4 Al", "area_angstrom2": 130.2, "film_principal_strains": [-0.0496, -0.0594], "angle_as_laid_between_film_shortest_in_plane_bond_and_face_shortest_repeat_degrees": 0.0, "k_mesh": [3, 2, 1], "electron_barrier_with_HSE06_edges_eV": 3.31, "ceramic_HSE06_gap_on_its_mesh_eV": 7.25, "barrier_range_over_the_middle_atoms_eV": 0.51, "barrier_definition": "The bulk's HSE06 conduction edge, lined up on the electrostatic potential at the slab's middle atoms, less the slab's r²SCAN+rVV10 Fermi level. The range is the span of those atoms' line-ups. That span is between single sites of a thin, relaxed slab, and isn't the mean's error. In 173 test designs the innermost atoms alone moved the mean by at most about 0.25 eV.", "bulk_HSE06_and_r2SCAN_edges_seconds_on_16_CPUs": 7, "structure_relaxed_by_PET_MAD": {"cell_angstrom": [[5.706, 5.706, 0.0], [-11.412, 11.412, 0.0], [0.0, 0.0, 25.85]], "elements": ["Mg", "Mg", "O", "O", "O", "O", "O", "O", "O", "O", "Al", "Al", "Al", "Al", "Al", "Al", "Al", "Al", "O", "O", "O", "O", "O", "O", "O", "O", "Mg", "Mg", "Mg", "Mg", "O", "O", "O", "O", "O", "O", "O", "O", "Al", "Al", "Al", "Al", "Al", "Al", "Al", "Al", "O", "O", "O", "O", "O", "O", "O", "O", "Mg", "Mg", "Mg", "Mg", "O", "O", "O", "O", "O", "O", "O", "O", "Al", "Al", "Al", "Al", "Al", "Al", "Al", "Al", "O", "O", "O", "O", "O", "O", "O", "O", "Mg", "Mg", "Mg", "Mg", "O", "O", "O", "O", "O", "O", "O", "O", "Al", "Al", "Al", "Al", "Al", "Al", "Al", "Al", "O", "O", "O", "O", "O", "O", "O", "O", "Mg", "Mg", "Ni", "Ni", "Ni", "Ni", "Ni", "Ni", "Ni", "Ni", "Ni", "Ni", "Ni", "Ni", "Ni", "Ni", "Ni", "Ni", "Ni", "Ni", "Ni", "Ni", "Ni", "Ni", "Ni", "Ni", "Ni", "Ni", "Ni", "Ni", "Ni", "Ni", "Ni", "Ni", "Ni", "Ni", "Ni", "Ni", "Ni", "Ni", "Ni", "Ni", "Ni", "Ni", "Ni", "Ni", "Ni", "Ni", "Ni", "Ni", "Ni", "Ni", "Ni", "Ni", "Ni", "Ni", "Ni", "Ni", "Ni", "Ni", "Ni", "Ni", "Ni", "Ni", "Ni", "Ni", "Ni", "Ni", "Ni", "Ni", "Ni", "Ni", "Ni", "Ni", "Ni", "Ni", "Ni", "Ni", "Ni", "Ni", "Ni", "Ni", "Ni", "Ni", "Ni", "Ni", "Ni", "Ni", "Ni", "Ni", "Ni", "Ni", "Ni", "Ni", "Ni", "Ni", "Ni", "Ni", "Ni", "Ni", "Ni", "Ni", "Ni", "Ni", "Ni", "Ni", "Ni", "Ni", "Ni", "Ni", "Ni", "Ni", "Ni", "Ni"], "positions_angstrom": [[-1.418, 1.421, 5.718], [-7.124, 7.127, 5.718], [-0.004, 11.315, 5.502], [-5.71, 17.021, 5.502], [0.004, 5.427, 5.536], [-5.702, 11.133, 5.536], [-0.007, 8.838, 5.535], [-5.713, 14.544, 5.535], [0.0, 2.95, 5.5], [-5.706, 8.656, 5.5], [-7.097, 15.674, 5.802], [-1.391, 9.968, 5.802], [-1.378, 4.291, 5.783], [-7.084, 9.997, 5.783], [1.39, 4.299, 5.802], [-4.316, 10.005, 5.802], [1.378, 9.973, 5.784], [-4.329, 15.679, 5.784], [2.936, 5.534, 5.738], [-2.77, 11.24, 5.738], [-2.94, 5.535, 5.719], [-8.646, 11.241, 5.719], [2.767, 3.025, 5.738], [-2.94, 8.731, 5.738], [-2.769, 3.024, 5.719], [-8.475, 8.73, 5.719], [-0.001, 7.133, 6.464], [-5.707, 12.839, 6.464], [1.419, 1.432, 5.716], [-4.287, 7.138, 5.716], [1.6, 4.295, 7.634], [-4.106, 10.001, 7.634], [-4.114, 4.265, 7.608], [-9.82, 9.971, 7.608], [4.105, 4.264, 7.634], [-1.601, 9.97, 7.634], [-1.593, 4.294, 7.608], [-7.299, 10.0, 7.608], [-8.536, 14.266, 7.757], [-2.83, 8.56, 7.757], [2.826, 8.565, 7.715], [-2.88, 14.271, 7.715], [-2.826, 5.7, 7.714], [-8.533, 11.407, 7.714], [2.828, 5.705, 7.757], [-2.878, 11.411, 7.757], [-1.541, 7.128, 7.762], [-7.247, 12.835, 7.762], [4.064, 7.136, 7.731], [-1.642, 12.842, 7.731], [-4.065, 7.128, 7.731], [-9.771, 12.834, 7.731], [1.539, 7.137, 7.762], [-4.167, 12.843, 7.762], [-0.0, 9.986, 8.686], [-5.706, 15.692, 8.686], [-0.0, 4.28, 8.686], [-5.706, 9.986, 8.686], [-2.848, 8.346, 9.658], [-8.554, 14.057, 9.643], [2.854, 8.436, 9.595], [-2.849, 14.135, 9.582], [-2.854, 5.821, 9.594], [-8.554, 11.544, 9.58], [2.857, 5.915, 9.645], [-2.845, 11.619, 9.645], [-9.994, 12.82, 9.607], [-4.282, 7.106, 9.619], [1.416, 7.147, 9.651], [-4.292, 12.861, 9.643], [-1.409, 7.11, 9.654], [-7.113, 12.833, 9.637], [-1.41, 1.438, 9.611], [-7.125, 7.145, 9.597], [-0.005, 2.676, 9.771], [-5.728, 8.384, 9.777], [0.027, 8.412, 9.815], [-5.682, 14.126, 9.806], [-0.01, 5.861, 9.804], [-5.718, 11.58, 9.771], [0.034, 0.146, 9.8], [-5.707, 5.864, 9.821], [2.861, 5.751, 11.688], [-2.869, 11.378, 11.681], [-2.823, 4.272, 10.808], [-8.571, 9.991, 10.731], [-1.276, 7.178, 11.612], [-6.977, 12.905, 11.578], [-1.264, 1.36, 11.608], [-7.011, 7.08, 11.647], [1.284, 1.478, 11.609], [-4.43, 7.198, 11.589], [1.282, 7.062, 11.601], [-4.414, 12.773, 11.568], [-0.049, 5.695, 11.704], [-5.743, 11.449, 11.648], [-5.644, 17.127, 11.699], [0.063, 11.423, 11.719], [0.067, 8.541, 11.69], [-5.663, 14.248, 11.696], [-0.04, 2.838, 11.662], [-5.699, 8.585, 11.649], [1.361, 4.245, 11.898], [-4.403, 10.007, 11.87], [1.234, 9.998, 11.866], [-4.471, 15.659, 11.819], [-1.278, 9.952, 11.91], [-7.005, 15.716, 11.901], [-1.162, 4.261, 11.782], [-6.886, 10.009, 11.676], [-2.836, 8.48, 11.743], [2.862, 2.807, 11.68], [8.03, 11.912, 14.35], [5.154, 9.09, 14.255], [2.911, 8.466, 14.311], [6.392, 13.56, 14.206], [5.776, 11.334, 14.354], [3.529, 10.728, 14.25], [1.298, 10.111, 13.868], [4.697, 15.261, 13.912], [4.149, 12.978, 14.163], [1.879, 12.386, 14.221], [-0.348, 11.76, 14.351], [3.127, 16.887, 14.412], [2.492, 14.605, 14.387], [0.197, 14.01, 14.307], [-1.907, 13.307, 13.507], [1.583, 18.545, 14.223], [0.944, 16.218, 13.923], [-1.37, 15.634, 13.576], [-3.697, 15.072, 13.548], [-0.106, 20.064, 14.361], [-0.709, 17.819, 14.258], [-2.956, 17.17, 14.334], [-5.215, 16.619, 14.365], [9.709, 10.245, 13.888], [-2.354, 19.432, 14.308], [6.828, 7.438, 14.139], [4.557, 6.84, 14.151], [7.381, 9.719, 13.869], [9.349, 11.623, 16.256], [6.493, 8.78, 16.196], [4.234, 8.159, 16.303], [7.682, 13.266, 16.338], [7.086, 11.005, 16.336], [4.827, 10.402, 16.34], [2.575, 9.807, 16.267], [6.052, 14.926, 16.091], [5.448, 12.667, 16.308], [3.205, 12.055, 16.255], [0.964, 11.434, 16.28], [4.428, 16.523, 16.348], [3.835, 14.294, 16.263], [1.546, 13.671, 16.338], [-0.72, 13.106, 16.332], [2.814, 18.205, 16.324], [2.164, 15.918, 16.345], [-0.097, 15.314, 16.221], [-2.325, 14.652, 15.452], [1.214, 19.791, 16.309], [0.577, 17.533, 16.22], [-1.684, 16.868, 16.307], [-3.883, 16.259, 16.338], [-0.465, 21.399, 16.331], [-1.068, 19.147, 16.35], [-3.308, 18.543, 16.318], [5.876, 6.537, 16.28], [8.714, 9.413, 16.136], [4.918, 5.592, 18.348], [7.771, 8.445, 18.348], [5.529, 7.834, 18.348], [3.288, 7.222, 18.348], [8.382, 10.687, 18.348], [6.141, 10.076, 18.348], [3.899, 9.464, 18.348], [1.657, 8.853, 18.348], [6.752, 12.317, 18.348], [4.51, 11.706, 18.348], [2.269, 11.094, 18.348], [0.027, 10.483, 18.348], [5.122, 13.948, 18.348], [2.88, 13.336, 18.348], [0.638, 12.725, 18.348], [-1.603, 12.113, 18.348], [3.491, 15.578, 18.348], [1.25, 14.966, 18.348], [-0.992, 14.355, 18.348], [-3.234, 13.744, 18.348], [1.861, 17.208, 18.348], [-0.38, 16.597, 18.348], [-2.622, 15.985, 18.348], [-4.864, 15.374, 18.348], [0.231, 18.838, 18.348], [-2.011, 18.227, 18.348], [-4.252, 17.616, 18.348], [-1.4, 20.469, 18.348], [8.043, 11.978, 20.35], [5.19, 9.125, 20.35], [2.948, 8.513, 20.35], [6.412, 13.608, 20.35], [5.801, 11.366, 20.35], [3.559, 10.755, 20.35], [1.318, 10.144, 20.35], [4.782, 15.238, 20.35], [4.171, 12.996, 20.35], [1.929, 12.385, 20.35], [-0.313, 11.774, 20.35], [3.152, 16.868, 20.35], [2.54, 14.627, 20.35], [0.299, 14.016, 20.35], [-1.943, 13.404, 20.35], [1.522, 18.499, 20.35], [0.91, 16.257, 20.35], [-1.332, 15.646, 20.35], [-3.573, 15.034, 20.35], [-0.109, 20.129, 20.35], [-0.72, 17.887, 20.35], [-2.962, 17.276, 20.35], [-5.204, 16.665, 20.35], [9.673, 10.347, 20.35], [-2.35, 19.518, 20.35], [6.82, 7.494, 20.35], [4.578, 6.883, 20.35], [7.431, 9.736, 20.35]]}, "structure_relaxed_by_DFT": {"cell_angstrom": [[5.706, 5.706, 0.0], [-11.412, 11.412, 0.0], [0.0, 0.0, 25.85]], "elements": ["Mg", "Mg", "O", "O", "O", "O", "O", "O", "O", "O", "Al", "Al", "Al", "Al", "Al", "Al", "Al", "Al", "O", "O", "O", "O", "O", "O", "O", "O", "Mg", "Mg", "Mg", "Mg", "O", "O", "O", "O", "O", "O", "O", "O", "Al", "Al", "Al", "Al", "Al", "Al", "Al", "Al", "O", "O", "O", "O", "O", "O", "O", "O", "Mg", "Mg", "Mg", "Mg", "O", "O", "O", "O", "O", "O", "O", "O", "Al", "Al", "Al", "Al", "Al", "Al", "Al", "Al", "O", "O", "O", "O", "O", "O", "O", "O", "Mg", "Mg", "Mg", "Mg", "O", "O", "O", "O", "O", "O", "O", "O", "Al", "Al", "Al", "Al", "Al", "Al", "Al", "Al", "O", "O", "O", "O", "O", "O", "O", "O", "Mg", "Mg", "Ni", "Ni", "Ni", "Ni", "Ni", "Ni", "Ni", "Ni", "Ni", "Ni", "Ni", "Ni", "Ni", "Ni", "Ni", "Ni", "Ni", "Ni", "Ni", "Ni", "Ni", "Ni", "Ni", "Ni", "Ni", "Ni", "Ni", "Ni", "Ni", "Ni", "Ni", "Ni", "Ni", "Ni", "Ni", "Ni", "Ni", "Ni", "Ni", "Ni", "Ni", "Ni", "Ni", "Ni", "Ni", "Ni", "Ni", "Ni", "Ni", "Ni", "Ni", "Ni", "Ni", "Ni", "Ni", "Ni", "Ni", "Ni", "Ni", "Ni", "Ni", "Ni", "Ni", "Ni", "Ni", "Ni", "Ni", "Ni", "Ni", "Ni", "Ni", "Ni", "Ni", "Ni", "Ni", "Ni", "Ni", "Ni", "Ni", "Ni", "Ni", "Ni", "Ni", "Ni", "Ni", "Ni", "Ni", "Ni", "Ni", "Ni", "Ni", "Ni", "Ni", "Ni", "Ni", "Ni", "Ni", "Ni", "Ni", "Ni", "Ni", "Ni", "Ni", "Ni", "Ni", "Ni", "Ni", "Ni", "Ni", "Ni", "Ni", "Ni"], "positions_angstrom": [[-1.418, 1.421, 5.718], [-7.124, 7.127, 5.718], [-0.004, 11.315, 5.502], [-5.71, 17.021, 5.502], [0.004, 5.427, 5.536], [-5.702, 11.133, 5.536], [-0.007, 8.838, 5.535], [-5.713, 14.544, 5.535], [0.0, 2.95, 5.5], [-5.706, 8.656, 5.5], [-7.097, 15.674, 5.802], [-1.391, 9.968, 5.802], [-1.378, 4.291, 5.783], [-7.084, 9.997, 5.783], [1.39, 4.299, 5.802], [-4.316, 10.005, 5.802], [1.378, 9.973, 5.784], [-4.329, 15.679, 5.784], [2.936, 5.534, 5.738], [-2.77, 11.24, 5.738], [-2.94, 5.535, 5.719], [-8.646, 11.241, 5.719], [2.767, 3.025, 5.738], [-2.94, 8.731, 5.738], [-2.769, 3.024, 5.719], [-8.475, 8.73, 5.719], [-0.001, 7.133, 6.464], [-5.707, 12.839, 6.464], [1.419, 1.432, 5.716], [-4.287, 7.138, 5.716], [1.6, 4.295, 7.634], [-4.106, 10.001, 7.634], [-4.114, 4.265, 7.608], [-9.82, 9.971, 7.608], [4.105, 4.264, 7.634], [-1.601, 9.97, 7.634], [-1.593, 4.294, 7.608], [-7.299, 10.0, 7.608], [-8.536, 14.266, 7.757], [-2.83, 8.56, 7.757], [2.826, 8.565, 7.715], [-2.88, 14.271, 7.715], [-2.826, 5.7, 7.714], [-8.533, 11.407, 7.714], [2.828, 5.705, 7.757], [-2.878, 11.411, 7.757], [-1.541, 7.128, 7.762], [-7.247, 12.835, 7.762], [4.064, 7.136, 7.731], [-1.642, 12.842, 7.731], [-4.065, 7.128, 7.731], [-9.771, 12.834, 7.731], [1.539, 7.137, 7.762], [-4.167, 12.843, 7.762], [0.0, 9.986, 8.686], [-5.706, 15.692, 8.686], [0.0, 4.28, 8.686], [-5.706, 9.986, 8.686], [-2.845, 8.345, 9.655], [-8.558, 14.059, 9.638], [2.854, 8.437, 9.596], [-2.849, 14.137, 9.579], [-2.85, 5.822, 9.596], [-8.557, 11.547, 9.579], [2.857, 5.916, 9.641], [-2.847, 11.619, 9.638], [-9.993, 12.823, 9.604], [-4.28, 7.106, 9.615], [1.416, 7.148, 9.65], [-4.29, 12.863, 9.637], [-1.411, 7.109, 9.655], [-7.117, 12.835, 9.631], [-1.414, 1.44, 9.609], [-7.124, 7.147, 9.596], [-0.01, 2.678, 9.76], [-5.718, 8.383, 9.756], [0.021, 8.404, 9.797], [-5.688, 14.122, 9.778], [-0.016, 5.86, 9.796], [-5.72, 11.584, 9.749], [0.029, 0.158, 9.779], [-5.702, 5.868, 9.795], [2.86, 5.749, 11.674], [-2.869, 11.387, 11.661], [-2.824, 4.274, 10.822], [-8.565, 9.994, 10.729], [-1.267, 7.185, 11.624], [-6.979, 12.912, 11.561], [-1.258, 1.36, 11.606], [-7.002, 7.084, 11.611], [1.279, 1.486, 11.604], [-4.43, 7.202, 11.58], [1.286, 7.064, 11.584], [-4.423, 12.779, 11.541], [-0.027, 5.687, 11.677], [-5.748, 11.451, 11.601], [-5.648, 17.118, 11.654], [0.056, 11.414, 11.668], [0.069, 8.551, 11.657], [-5.671, 14.262, 11.645], [-0.032, 2.853, 11.625], [-5.697, 8.588, 11.613], [1.35, 4.254, 11.857], [-4.402, 10.014, 11.851], [1.222, 10.001, 11.84], [-4.481, 15.667, 11.78], [-1.278, 9.962, 11.871], [-7.0, 15.714, 11.865], [-1.163, 4.266, 11.803], [-6.879, 10.005, 11.654], [-2.838, 8.5, 11.719], [2.863, 2.813, 11.671], [8.027, 11.928, 14.359], [5.165, 9.102, 14.284], [2.911, 8.486, 14.326], [6.386, 13.585, 14.261], [5.782, 11.35, 14.385], [3.535, 10.739, 14.24], [1.288, 10.133, 13.893], [4.693, 15.273, 13.925], [4.146, 12.984, 14.124], [1.865, 12.406, 14.233], [-0.355, 11.78, 14.369], [3.132, 16.896, 14.431], [2.48, 14.617, 14.403], [0.164, 14.05, 14.367], [-1.914, 13.309, 13.487], [1.606, 18.572, 14.282], [0.951, 16.249, 13.9], [-1.366, 15.654, 13.587], [-3.704, 15.072, 13.536], [-0.101, 20.08, 14.392], [-0.698, 17.838, 14.287], [-2.94, 17.154, 14.362], [-5.209, 16.623, 14.392], [9.708, 10.266, 13.908], [-2.353, 19.452, 14.342], [6.839, 7.432, 14.149], [4.557, 6.851, 14.139], [7.389, 9.725, 13.897], [9.339, 11.613, 16.252], [6.482, 8.774, 16.209], [4.232, 8.153, 16.324], [7.686, 13.263, 16.364], [7.091, 11.005, 16.355], [4.836, 10.4, 16.36], [2.581, 9.803, 16.272], [6.051, 14.909, 16.149], [5.447, 12.66, 16.339], [3.206, 12.046, 16.249], [0.958, 11.429, 16.292], [4.427, 16.519, 16.359], [3.828, 14.285, 16.261], [1.552, 13.672, 16.363], [-0.713, 13.092, 16.367], [2.809, 18.196, 16.358], [2.17, 15.915, 16.364], [-0.099, 15.301, 16.291], [-2.318, 14.657, 15.531], [1.214, 19.788, 16.348], [0.571, 17.524, 16.237], [-1.683, 16.872, 16.335], [-3.883, 16.267, 16.359], [-0.46, 21.394, 16.353], [-1.065, 19.145, 16.378], [-3.307, 18.543, 16.34], [5.869, 6.525, 16.298], [8.713, 9.392, 16.19], [4.907, 5.581, 18.381], [7.76, 8.434, 18.381], [5.518, 7.822, 18.381], [3.277, 7.211, 18.381], [8.371, 10.675, 18.381], [6.13, 10.064, 18.381], [3.888, 9.453, 18.381], [1.646, 8.841, 18.381], [6.741, 12.306, 18.381], [4.499, 11.694, 18.381], [2.258, 11.083, 18.381], [0.016, 10.472, 18.381], [5.111, 13.936, 18.381], [2.869, 13.324, 18.381], [0.627, 12.713, 18.381], [-1.614, 12.102, 18.381], [3.48, 15.566, 18.381], [1.239, 14.955, 18.381], [-1.003, 14.344, 18.381], [-3.245, 13.732, 18.381], [1.85, 17.196, 18.381], [-0.392, 16.585, 18.381], [-2.633, 15.974, 18.381], [-4.875, 15.362, 18.381], [0.22, 18.827, 18.381], [-2.022, 18.216, 18.381], [-4.264, 17.604, 18.381], [-1.41, 20.457, 18.381], [8.032, 11.966, 20.382], [5.179, 9.113, 20.382], [2.937, 8.502, 20.382], [6.401, 13.596, 20.382], [5.79, 11.355, 20.382], [3.548, 10.743, 20.382], [1.307, 10.132, 20.382], [4.771, 15.227, 20.382], [4.16, 12.985, 20.382], [1.918, 12.374, 20.382], [-0.324, 11.762, 20.382], [3.141, 16.857, 20.382], [2.53, 14.615, 20.382], [0.288, 14.004, 20.382], [-1.954, 13.392, 20.382], [1.51, 18.487, 20.382], [0.899, 16.246, 20.382], [-1.342, 15.634, 20.382], [-3.584, 15.023, 20.382], [-0.12, 20.118, 20.382], [-0.731, 17.876, 20.382], [-2.973, 17.264, 20.382], [-5.214, 16.653, 20.382], [9.662, 10.336, 20.382], [-2.362, 19.506, 20.382], [6.809, 7.483, 20.382], [4.567, 6.871, 20.382], [7.42, 9.724, 20.382]]}, "run_times": ["search of a film's placings with PET-MAD (224 atoms): 186 s on 16 vCPUs (AMD EPYC).", "r²SCAN+rVV10 relaxation of a slab, 3 runs (112 to 224 atoms): 63 to 2,251 s each on 60 vCPUs (AMD EPYC, Intel Xeon).", "r²SCAN+rVV10 relaxation of a slab, 2 runs (112 atoms): 80 to 167 s each on 16 vCPUs (AMD EPYC).", "r²SCAN+rVV10 levels of a slab (224 atoms): 228 s on 60 vCPUs (AMD EPYC)."]}